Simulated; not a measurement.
{"series": "exchange with a surface group, as the crystal changes (reaction: H₂(g) + CH₃* → H* + CH₄(g); face: (110); cover of the other sites: none; other atom's group: H)", "what_changes": "the crystal", "about": "These values are gathered from the members' own records, and the series may have further members that aren't given here. A pair of members is compared in the methods that have both. The methods disagree on it if two put it in opposite orders, each by more than any stated margin, and it's otherwise too close to tell if one is within that margin. Signs are counted likewise. A percentage is null where the mean size is within the margin. Agreement between methods doesn't show that they're right.", "quantities": [{"quantity": "the barrier from the lowest earlier minimum on the surface to the saddle, in eV", "methods_and_checks": ["Plane-wave PAW DFT on slabs in the DFT code, with no zero-point terms. A learned potential proposed the structures, r²SCAN+rVV10 converged them, and any other method is a single point on those. This sort of step hasn't been checked against measurements. Where 17 of our saddles' energies from the gas were set against experiments, mostly for small molecules on silicon and metals, r²SCAN+rVV10 was off by 0.38 eV on average (70% of their mean size), and too low in 16. On the same structures the error was 0.30 eV (55%) in rev-vdW-DF2, 0.28 eV (51%) in RPBE. RPBE has no dispersion term, so can put a state that dispersion binds, as it does a large adsorbed molecule, far too high. The methods' agreement is therefore also counted without it."], "members": [{"member": "AlAs, at a surface Al atom", "note": "Its own record lists a doubt. In its lowest product the fragment is on a neighbouring Al atom, and the group's own site is bare, so the reaction energy includes any difference between those sites.", "r²SCAN+rVV10": 1.12, "HSE06-D3(BJ)": 1.18, "rev-vdW-DF2": 1.13, "RPBE": 1.24, "ωB97M-V": 1.42}, {"member": "AlSb, at a surface Al atom", "r²SCAN+rVV10": 1.25, "HSE06-D3(BJ)": 1.32, "rev-vdW-DF2": 1.25, "RPBE": 1.36, "ωB97M-V": 1.58}, {"member": "GaAs, at a surface Ga atom", "r²SCAN+rVV10": 1.36, "HSE06-D3(BJ)": 1.43, "rev-vdW-DF2": 1.37, "RPBE": 1.49, "ωB97M-V": 1.7}, {"member": "GaSb, at a surface Ga atom", "r²SCAN+rVV10": 1.46, "HSE06-D3(BJ)": 1.53, "rev-vdW-DF2": 1.44, "RPBE": 1.56, "ωB97M-V": 1.83}, {"member": "InAs, at a surface In atom", "note": "Its own record lists a doubt. In its lowest product the fragment is on a neighbouring In atom, and the group's own site is bare, so the reaction energy includes any difference between those sites.", "r²SCAN+rVV10": 1.26, "HSE06-D3(BJ)": 1.35, "rev-vdW-DF2": 1.26, "RPBE": 1.38, "ωB97M-V": 1.61}, {"member": "InP, at a surface In atom", "r²SCAN+rVV10": 1.21, "HSE06-D3(BJ)": 1.31, "rev-vdW-DF2": 1.24, "RPBE": 1.36, "ωB97M-V": 1.54}, {"member": "InSb, at a surface In atom", "r²SCAN+rVV10": 1.33, "HSE06-D3(BJ)": 1.42, "rev-vdW-DF2": 1.32, "RPBE": 1.45, "ωB97M-V": 1.7}], "agreement": {"margin": 0.03, "all methods but RPBE": {"on_each_member's_sign": {"agree": 7, "disagree": 0}, "on_each_pair's_order": {"agree": 17, "disagree": 0, "too_close_to_tell": 4}}, "all methods": {"on_each_member's_sign": {"agree": 7, "disagree": 0}, "on_each_pair's_order": {"agree": 17, "disagree": 0, "too_close_to_tell": 4}}, "HSE06-D3(BJ) against r²SCAN+rVV10": {"on_each_member's_sign": {"agree": 7, "disagree": 0}, "on_each_pair's_order": {"agree": 18, "disagree": 0, "too_close_to_tell": 3}, "mean_difference": 0.0786, "mean_absolute_difference_as_percent_of_the_mean_size": 6.1, "mean_absolute_difference_in_changes_between_members_as_percent_of_their_mean_size": 12.9}, "rev-vdW-DF2 against r²SCAN+rVV10": {"on_each_member's_sign": {"agree": 7, "disagree": 0}, "on_each_pair's_order": {"agree": 17, "disagree": 0, "too_close_to_tell": 4}, "mean_difference": 0.00286, "mean_absolute_difference_as_percent_of_the_mean_size": 0.9, "mean_absolute_difference_in_changes_between_members_as_percent_of_their_mean_size": 14.3}, "ωB97M-V against r²SCAN+rVV10": {"on_each_member's_sign": {"agree": 7, "disagree": 0}, "on_each_pair's_order": {"agree": 19, "disagree": 0, "too_close_to_tell": 2}, "mean_difference": 0.341, "mean_absolute_difference_as_percent_of_the_mean_size": 26.6, "mean_absolute_difference_in_changes_between_members_as_percent_of_their_mean_size": 22.1}, "RPBE against r²SCAN+rVV10": {"on_each_member's_sign": {"agree": 7, "disagree": 0}, "on_each_pair's_order": {"agree": 17, "disagree": 0, "too_close_to_tell": 4}, "mean_difference": 0.121, "mean_absolute_difference_as_percent_of_the_mean_size": 9.5, "mean_absolute_difference_in_changes_between_members_as_percent_of_their_mean_size": 13.6}}}, {"quantity": "the largest rise on the whole way from the reactants to the products, any desorption included, in eV", "methods_and_checks": ["Plane-wave PAW DFT on slabs in the DFT code, with no zero-point terms. A learned potential proposed the structures, r²SCAN+rVV10 converged them, and any other method is a single point on those. This sort of step hasn't been checked against measurements. Where 17 of our saddles' energies from the gas were set against experiments, mostly for small molecules on silicon and metals, r²SCAN+rVV10 was off by 0.38 eV on average (70% of their mean size), and too low in 16. On the same structures the error was 0.30 eV (55%) in rev-vdW-DF2, 0.28 eV (51%) in RPBE. RPBE has no dispersion term, so can put a state that dispersion binds, as it does a large adsorbed molecule, far too high. The methods' agreement is therefore also counted without it."], "members": [{"member": "AlAs, at a surface Al atom", "note": "Its own record lists a doubt. In its lowest product the fragment is on a neighbouring Al atom, and the group's own site is bare, so the reaction energy includes any difference between those sites.", "r²SCAN+rVV10": 1.12, "HSE06-D3(BJ)": 1.18, "rev-vdW-DF2": 1.13, "RPBE": 1.3, "ωB97M-V": 1.42}, {"member": "AlSb, at a surface Al atom", "r²SCAN+rVV10": 1.25, "HSE06-D3(BJ)": 1.32, "rev-vdW-DF2": 1.25, "RPBE": 1.41, "ωB97M-V": 1.58}, {"member": "GaAs, at a surface Ga atom", "r²SCAN+rVV10": 1.36, "HSE06-D3(BJ)": 1.43, "rev-vdW-DF2": 1.37, "RPBE": 1.56, "ωB97M-V": 1.7}, {"member": "GaSb, at a surface Ga atom", "r²SCAN+rVV10": 1.46, "HSE06-D3(BJ)": 1.53, "rev-vdW-DF2": 1.44, "RPBE": 1.62, "ωB97M-V": 1.83}, {"member": "InAs, at a surface In atom", "note": "Its own record lists a doubt. In its lowest product the fragment is on a neighbouring In atom, and the group's own site is bare, so the reaction energy includes any difference between those sites.", "r²SCAN+rVV10": 1.26, "HSE06-D3(BJ)": 1.35, "rev-vdW-DF2": 1.26, "RPBE": 1.44, "ωB97M-V": 1.61}, {"member": "InP, at a surface In atom", "r²SCAN+rVV10": 1.21, "HSE06-D3(BJ)": 1.31, "rev-vdW-DF2": 1.24, "RPBE": 1.42, "ωB97M-V": 1.54}, {"member": "InSb, at a surface In atom", "r²SCAN+rVV10": 1.33, "HSE06-D3(BJ)": 1.42, "rev-vdW-DF2": 1.32, "RPBE": 1.49, "ωB97M-V": 1.7}], "agreement": {"margin": 0.03, "all methods but RPBE": {"on_each_member's_sign": {"agree": 7, "disagree": 0}, "on_each_pair's_order": {"agree": 17, "disagree": 0, "too_close_to_tell": 4}}, "all methods": {"on_each_member's_sign": {"agree": 7, "disagree": 0}, "on_each_pair's_order": {"agree": 17, "disagree": 0, "too_close_to_tell": 4}}, "HSE06-D3(BJ) against r²SCAN+rVV10": {"on_each_member's_sign": {"agree": 7, "disagree": 0}, "on_each_pair's_order": {"agree": 18, "disagree": 0, "too_close_to_tell": 3}, "mean_difference": 0.0786, "mean_absolute_difference_as_percent_of_the_mean_size": 6.1, "mean_absolute_difference_in_changes_between_members_as_percent_of_their_mean_size": 12.9}, "rev-vdW-DF2 against r²SCAN+rVV10": {"on_each_member's_sign": {"agree": 7, "disagree": 0}, "on_each_pair's_order": {"agree": 17, "disagree": 0, "too_close_to_tell": 4}, "mean_difference": 0.00286, "mean_absolute_difference_as_percent_of_the_mean_size": 0.9, "mean_absolute_difference_in_changes_between_members_as_percent_of_their_mean_size": 14.3}, "ωB97M-V against r²SCAN+rVV10": {"on_each_member's_sign": {"agree": 7, "disagree": 0}, "on_each_pair's_order": {"agree": 19, "disagree": 0, "too_close_to_tell": 2}, "mean_difference": 0.341, "mean_absolute_difference_as_percent_of_the_mean_size": 26.6, "mean_absolute_difference_in_changes_between_members_as_percent_of_their_mean_size": 22.1}, "RPBE against r²SCAN+rVV10": {"on_each_member's_sign": {"agree": 7, "disagree": 0}, "on_each_pair's_order": {"agree": 17, "disagree": 0, "too_close_to_tell": 4}, "mean_difference": 0.179, "mean_absolute_difference_as_percent_of_the_mean_size": 13.9, "mean_absolute_difference_in_changes_between_members_as_percent_of_their_mean_size": 17.9}}}, {"quantity": "the saddle's energy from the gas, in eV", "methods_and_checks": ["Plane-wave PAW DFT on slabs in the DFT code, with no zero-point terms. A learned potential proposed the structures, r²SCAN+rVV10 converged them, and any other method is a single point on those. This sort of step hasn't been checked against measurements. Where 17 of our saddles' energies from the gas were set against experiments, mostly for small molecules on silicon and metals, r²SCAN+rVV10 was off by 0.38 eV on average (70% of their mean size), and too low in 16. On the same structures the error was 0.30 eV (55%) in rev-vdW-DF2, 0.28 eV (51%) in RPBE. RPBE has no dispersion term, so can put a state that dispersion binds, as it does a large adsorbed molecule, far too high. The methods' agreement is therefore also counted without it."], "members": [{"member": "AlAs, at a surface Al atom", "note": "Its own record lists a doubt. In its lowest product the fragment is on a neighbouring Al atom, and the group's own site is bare, so the reaction energy includes any difference between those sites.", "r²SCAN+rVV10": 1.0, "HSE06-D3(BJ)": 1.02, "rev-vdW-DF2": 1.06, "RPBE": 1.3, "ωB97M-V": 1.26}, {"member": "AlSb, at a surface Al atom", "r²SCAN+rVV10": 1.16, "HSE06-D3(BJ)": 1.18, "rev-vdW-DF2": 1.19, "RPBE": 1.41, "ωB97M-V": 1.44}, {"member": "GaAs, at a surface Ga atom", "r²SCAN+rVV10": 1.28, "HSE06-D3(BJ)": 1.31, "rev-vdW-DF2": 1.31, "RPBE": 1.56, "ωB97M-V": 1.58}, {"member": "GaSb, at a surface Ga atom", "r²SCAN+rVV10": 1.38, "HSE06-D3(BJ)": 1.42, "rev-vdW-DF2": 1.38, "RPBE": 1.62, "ωB97M-V": 1.71}, {"member": "InAs, at a surface In atom", "note": "Its own record lists a doubt. In its lowest product the fragment is on a neighbouring In atom, and the group's own site is bare, so the reaction energy includes any difference between those sites.", "r²SCAN+rVV10": 1.17, "HSE06-D3(BJ)": 1.23, "rev-vdW-DF2": 1.2, "RPBE": 1.44, "ωB97M-V": 1.48}, {"member": "InP, at a surface In atom", "r²SCAN+rVV10": 1.11, "HSE06-D3(BJ)": 1.18, "rev-vdW-DF2": 1.16, "RPBE": 1.42, "ωB97M-V": 1.41}, {"member": "InSb, at a surface In atom", "r²SCAN+rVV10": 1.25, "HSE06-D3(BJ)": 1.31, "rev-vdW-DF2": 1.26, "RPBE": 1.49, "ωB97M-V": 1.59}], "agreement": {"margin": 0.03, "all methods but RPBE": {"on_each_member's_sign": {"agree": 7, "disagree": 0}, "on_each_pair's_order": {"agree": 18, "disagree": 0, "too_close_to_tell": 3}}, "all methods": {"on_each_member's_sign": {"agree": 7, "disagree": 0}, "on_each_pair's_order": {"agree": 17, "disagree": 0, "too_close_to_tell": 4}}, "HSE06-D3(BJ) against r²SCAN+rVV10": {"on_each_member's_sign": {"agree": 7, "disagree": 0}, "on_each_pair's_order": {"agree": 18, "disagree": 0, "too_close_to_tell": 3}, "mean_difference": 0.0429, "mean_absolute_difference_as_percent_of_the_mean_size": 3.6, "mean_absolute_difference_in_changes_between_members_as_percent_of_their_mean_size": 16.6}, "rev-vdW-DF2 against r²SCAN+rVV10": {"on_each_member's_sign": {"agree": 7, "disagree": 0}, "on_each_pair's_order": {"agree": 18, "disagree": 0, "too_close_to_tell": 3}, "mean_difference": 0.03, "mean_absolute_difference_as_percent_of_the_mean_size": 2.5, "mean_absolute_difference_in_changes_between_members_as_percent_of_their_mean_size": 16.6}, "ωB97M-V against r²SCAN+rVV10": {"on_each_member's_sign": {"agree": 7, "disagree": 0}, "on_each_pair's_order": {"agree": 18, "disagree": 0, "too_close_to_tell": 3}, "mean_difference": 0.303, "mean_absolute_difference_as_percent_of_the_mean_size": 25.4, "mean_absolute_difference_in_changes_between_members_as_percent_of_their_mean_size": 22.3}, "RPBE against r²SCAN+rVV10": {"on_each_member's_sign": {"agree": 7, "disagree": 0}, "on_each_pair's_order": {"agree": 17, "disagree": 0, "too_close_to_tell": 4}, "mean_difference": 0.27, "mean_absolute_difference_as_percent_of_the_mean_size": 22.6, "mean_absolute_difference_in_changes_between_members_as_percent_of_their_mean_size": 22.9}}}, {"quantity": "the adsorption energy, in eV", "methods_and_checks": ["Plane-wave PAW DFT on slabs in the DFT code, with no zero-point terms. A learned potential proposed the structures, r²SCAN+rVV10 converged them, and any other method is a single point on those. This sort of step hasn't been checked against measurements. Where 17 of our saddles' energies from the gas were set against experiments, mostly for small molecules on silicon and metals, r²SCAN+rVV10 was off by 0.38 eV on average (70% of their mean size), and too low in 16. On the same structures the error was 0.30 eV (55%) in rev-vdW-DF2, 0.28 eV (51%) in RPBE. RPBE has no dispersion term, so can put a state that dispersion binds, as it does a large adsorbed molecule, far too high. The methods' agreement is therefore also counted without it."], "members": [{"member": "AlAs, at a surface Al atom", "note": "Its own record lists a doubt. In its lowest product the fragment is on a neighbouring Al atom, and the group's own site is bare, so the reaction energy includes any difference between those sites.", "r²SCAN+rVV10": -0.12, "HSE06-D3(BJ)": -0.17, "rev-vdW-DF2": -0.08, "RPBE": 0.07, "ωB97M-V": -0.16}, {"member": "AlSb, at a surface Al atom", "r²SCAN+rVV10": -0.09, "HSE06-D3(BJ)": -0.14, "rev-vdW-DF2": -0.07, "RPBE": 0.05, "ωB97M-V": -0.14}, {"member": "GaAs, at a surface Ga atom", "r²SCAN+rVV10": -0.08, "HSE06-D3(BJ)": -0.12, "rev-vdW-DF2": -0.06, "RPBE": 0.07, "ωB97M-V": -0.12}, {"member": "GaSb, at a surface Ga atom", "r²SCAN+rVV10": -0.08, "HSE06-D3(BJ)": -0.11, "rev-vdW-DF2": -0.06, "RPBE": 0.06, "ωB97M-V": -0.12}, {"member": "InAs, at a surface In atom", "note": "Its own record lists a doubt. In its lowest product the fragment is on a neighbouring In atom, and the group's own site is bare, so the reaction energy includes any difference between those sites.", "r²SCAN+rVV10": -0.09, "HSE06-D3(BJ)": -0.12, "rev-vdW-DF2": -0.06, "RPBE": 0.06, "ωB97M-V": -0.12}, {"member": "InP, at a surface In atom", "r²SCAN+rVV10": -0.1, "HSE06-D3(BJ)": -0.13, "rev-vdW-DF2": -0.07, "RPBE": 0.06, "ωB97M-V": -0.13}, {"member": "InSb, at a surface In atom", "r²SCAN+rVV10": -0.08, "HSE06-D3(BJ)": -0.11, "rev-vdW-DF2": -0.06, "RPBE": 0.04, "ωB97M-V": -0.11}], "agreement": {"margin": 0.03, "all methods but RPBE": {"on_each_member's_sign": {"agree": 7, "disagree": 0}, "on_each_pair's_order": {"agree": 0, "disagree": 0, "too_close_to_tell": 21}}, "all methods": {"on_each_member's_sign": {"agree": 0, "disagree": 7}, "on_each_pair's_order": {"agree": 0, "disagree": 0, "too_close_to_tell": 21}}, "HSE06-D3(BJ) against r²SCAN+rVV10": {"on_each_member's_sign": {"agree": 7, "disagree": 0}, "on_each_pair's_order": {"agree": 3, "disagree": 0, "too_close_to_tell": 18}, "mean_difference": -0.0371, "mean_absolute_difference_as_percent_of_the_mean_size": 40.6, "mean_absolute_difference_in_changes_between_members_as_percent_of_their_mean_size": null}, "rev-vdW-DF2 against r²SCAN+rVV10": {"on_each_member's_sign": {"agree": 7, "disagree": 0}, "on_each_pair's_order": {"agree": 0, "disagree": 0, "too_close_to_tell": 21}, "mean_difference": 0.0257, "mean_absolute_difference_as_percent_of_the_mean_size": 28.1, "mean_absolute_difference_in_changes_between_members_as_percent_of_their_mean_size": null}, "ωB97M-V against r²SCAN+rVV10": {"on_each_member's_sign": {"agree": 7, "disagree": 0}, "on_each_pair's_order": {"agree": 3, "disagree": 0, "too_close_to_tell": 18}, "mean_difference": -0.0371, "mean_absolute_difference_as_percent_of_the_mean_size": 40.6, "mean_absolute_difference_in_changes_between_members_as_percent_of_their_mean_size": null}, "RPBE against r²SCAN+rVV10": {"on_each_member's_sign": {"agree": 0, "disagree": 7}, "on_each_pair's_order": {"agree": 0, "disagree": 0, "too_close_to_tell": 21}, "mean_difference": 0.15, "mean_absolute_difference_as_percent_of_the_mean_size": 164.1, "mean_absolute_difference_in_changes_between_members_as_percent_of_their_mean_size": null}}}, {"quantity": "the reaction energy, in eV", "methods_and_checks": ["Plane-wave PAW DFT on slabs in the DFT code, with no zero-point terms. A learned potential proposed the structures, r²SCAN+rVV10 converged them, and any other method is a single point on those. This sort of step hasn't been checked against measurements. Where 17 of our saddles' energies from the gas were set against experiments, mostly for small molecules on silicon and metals, r²SCAN+rVV10 was off by 0.38 eV on average (70% of their mean size), and too low in 16. On the same structures the error was 0.30 eV (55%) in rev-vdW-DF2, 0.28 eV (51%) in RPBE. RPBE has no dispersion term, so can put a state that dispersion binds, as it does a large adsorbed molecule, far too high. The methods' agreement is therefore also counted without it."], "members": [{"member": "AlAs, at a surface Al atom", "note": "Its own record lists a doubt. In its lowest product the fragment is on a neighbouring Al atom, and the group's own site is bare, so the reaction energy includes any difference between those sites.", "r²SCAN+rVV10": -0.17, "HSE06-D3(BJ)": -0.17, "rev-vdW-DF2": -0.16, "RPBE": -0.37, "ωB97M-V": -0.17}, {"member": "AlSb, at a surface Al atom", "r²SCAN+rVV10": -0.18, "HSE06-D3(BJ)": -0.18, "rev-vdW-DF2": -0.17, "RPBE": -0.38, "ωB97M-V": -0.17}, {"member": "GaAs, at a surface Ga atom", "r²SCAN+rVV10": -0.32, "HSE06-D3(BJ)": -0.3, "rev-vdW-DF2": -0.29, "RPBE": -0.52, "ωB97M-V": -0.32}, {"member": "GaSb, at a surface Ga atom", "r²SCAN+rVV10": -0.34, "HSE06-D3(BJ)": -0.32, "rev-vdW-DF2": -0.31, "RPBE": -0.52, "ωB97M-V": -0.34}, {"member": "InAs, at a surface In atom", "note": "Its own record lists a doubt. In its lowest product the fragment is on a neighbouring In atom, and the group's own site is bare, so the reaction energy includes any difference between those sites.", "r²SCAN+rVV10": -0.37, "HSE06-D3(BJ)": -0.37, "rev-vdW-DF2": -0.33, "RPBE": -0.51, "ωB97M-V": -0.39}, {"member": "InP, at a surface In atom", "r²SCAN+rVV10": -0.37, "HSE06-D3(BJ)": -0.37, "rev-vdW-DF2": -0.33, "RPBE": -0.51, "ωB97M-V": -0.39}, {"member": "InSb, at a surface In atom", "r²SCAN+rVV10": -0.39, "HSE06-D3(BJ)": -0.38, "rev-vdW-DF2": -0.35, "RPBE": -0.53, "ωB97M-V": -0.4}], "agreement": {"margin": 0.03, "all methods but RPBE": {"on_each_member's_sign": {"agree": 7, "disagree": 0}, "on_each_pair's_order": {"agree": 14, "disagree": 0, "too_close_to_tell": 7}}, "all methods": {"on_each_member's_sign": {"agree": 7, "disagree": 0}, "on_each_pair's_order": {"agree": 10, "disagree": 0, "too_close_to_tell": 11}}, "HSE06-D3(BJ) against r²SCAN+rVV10": {"on_each_member's_sign": {"agree": 7, "disagree": 0}, "on_each_pair's_order": {"agree": 14, "disagree": 0, "too_close_to_tell": 7}, "mean_difference": 0.00714, "mean_absolute_difference_as_percent_of_the_mean_size": 2.3, "mean_absolute_difference_in_changes_between_members_as_percent_of_their_mean_size": 10.1}, "rev-vdW-DF2 against r²SCAN+rVV10": {"on_each_member's_sign": {"agree": 7, "disagree": 0}, "on_each_pair's_order": {"agree": 14, "disagree": 0, "too_close_to_tell": 7}, "mean_difference": 0.0286, "mean_absolute_difference_as_percent_of_the_mean_size": 9.3, "mean_absolute_difference_in_changes_between_members_as_percent_of_their_mean_size": 14.7}, "ωB97M-V against r²SCAN+rVV10": {"on_each_member's_sign": {"agree": 7, "disagree": 0}, "on_each_pair's_order": {"agree": 14, "disagree": 0, "too_close_to_tell": 7}, "mean_difference": -0.00571, "mean_absolute_difference_as_percent_of_the_mean_size": 2.8, "mean_absolute_difference_in_changes_between_members_as_percent_of_their_mean_size": 12.8}, "RPBE against r²SCAN+rVV10": {"on_each_member's_sign": {"agree": 7, "disagree": 0}, "on_each_pair's_order": {"agree": 10, "disagree": 0, "too_close_to_tell": 11}, "mean_difference": -0.171, "mean_absolute_difference_as_percent_of_the_mean_size": 56.1, "mean_absolute_difference_in_changes_between_members_as_percent_of_their_mean_size": 33.0}}}]}